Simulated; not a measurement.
{"formula": "Na2CaUTe4", "space_group": "P2/m", "property": "magnetic ground state among collinear orders", "method": {"name": "r²SCAN+rVV10", "program": "dft", "known_error": "On compounds of Ce, Yb and the actinides in our tests, it told rightly whether a magnet has a net moment or is an antiferromagnet in 29 of 41, and gave moments to 30 of 43 that have no magnetic order. Its competing phases and elements may have used any of our builds. Put on one zero, their energies agreed within 0.13 meV per atom in nine of ten, but about one magnetic run in fifty ended in another state."}, "notes": ["The moments are spins alone, and a site's is that within a sphere whose radius is about 0.4 of its atom's shortest bond.", "A label such as Te1 counts that element's sites, in the structure's order.", "The values with spin–orbit coupling rest on a further run, with no atom moved and the spins started along c. All the others leave it out. A small change in an actinide's spin doesn't show that the coupling matters little.", "The polarisation is averaged over about 0.1 eV.", "A partly filled 5f shell has several states in r²SCAN, and a calculation can end in one that is up to 0.1 eV per atom above the lowest, with another gap and another ranking of the magnetic orders. In our tests, r²SCAN's volumes for metals with moments on uranium ran from 4% too small to 7% too large.", "The moments on uranium are the spins alone, without the orbital moment, which opposes the spin and is usually as large or larger. The real moments on uranium, and their order, may be quite different, and in many such metals they vanish.", "r²SCAN+rVV10 can give a metal moments that are too large, or that the real one lacks, and can choose the wrong order."], "caution": "Some of these results are doubtful; see the notes after them.", "structure": {"cell": {"a": 7.701, "b": 4.488, "c": 7.809, "beta": 109.12}, "sites": [["Na", "1a", 0, 0, 0], ["Na", "1e", 0.5, 0.5, 0], ["Ca", "1f", 0, 0.5, 0.5], ["U", "1g", 0.5, 0, 0.5], ["Te", "2m", 0.2561, 0, 0.737], ["Te", "2n", 0.2616, 0.5, 0.2629]], "relaxed_in": "r²SCAN+rVV10", "starting_structure": "a calculated one from the Alexandria database"}, "values": {"magnetic_order": "ferromagnetic", "kind_of_order_is_decided_in_this_method": false, "net_moment_μB_per_formula_unit": 2.0, "magnetisation_T": 0.091, "site_moments_μB": {"U": 2.21, "Te1": -0.07, "Te2": -0.08}, "spin_polarisation_at_fermi_level_percent": 100, "whole_band_gap_of_the_insulating_spin_eV": 2.03, "with_spin_orbit": {"sizes_of_spin_moments_μB": {"U": 2.05}, "net_spin_moment_μB_per_formula_unit": 1.93}, "without_it_on_the_same_k_points": {"sizes_of_spin_moments_μB": {"U": 2.19}, "net_spin_moment_μB_per_formula_unit": 2.0}, "list_of_orders": [{"order": "spins opposed in none of the U–U pairs at 4.49 Å, none at 7.70 Å and all at 7.81 Å", "energy_meV_per_magnetic_atom": -6.4}, {"order": "spins opposed in none of the U–U pairs at 4.49 Å, all at 7.70 Å and all at 7.81 Å", "energy_meV_per_magnetic_atom": -5.0}, {"order": "spins opposed in none of the U–U pairs at 4.49 Å, half at 7.70 Å and all at 7.81 Å", "energy_meV_per_magnetic_atom": -4.3}, {"order": "spins opposed in none of the U–U pairs at 4.49 Å, all at 7.70 Å and none at 7.81 Å", "energy_meV_per_magnetic_atom": -3.5}, {"order": "parallel spins", "energy_meV_per_magnetic_atom": 0}, {"order": "spins opposed in all of the U–U pairs at 4.49 Å, none at 7.70 Å and none at 7.81 Å", "energy_meV_per_magnetic_atom": 0.3}]}, "ground_state": {"method": "r²SCAN+rVV10", "program": "dft", "energy_above_hull_meV_per_atom": 10}, "notes_on_the_results": {"notes": ["By their coarse meshes of k-points, the list's energies can be several meV off.", "The magnetic order is undecided, since the lowest states are too close to rank with confidence. One of them has opposed spins and no net moment, and the values are for another.", "This is the lowest state found from 11 collinear starts. The list's distances and energies, per U, are from rougher runs with fewer k-points, on the structure relaxed from parallel spins. With the two compared states relaxed and with the full k-points, the best other state lies 0.8 meV per U higher. The list leaves out further states, from −0.6 up.", "It is a half-metal, with its gap in the minority spin. DFT can miss strong correlation in the 5f bands of uranium, so the real states at the Fermi level may be quite different."]}}